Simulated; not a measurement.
{"formula": "LaYO2Se", "space_group": "P2_1/m", "property": "band gap under pressure", "method": {"name": "r²SCAN, from cells of slightly less and more volume with the shape and atoms relaxed, at 0 K", "program": "dft", "known_error": "In our tests of r²SCAN on nine mostly stiff crystals without moments, the gap's dE/d ln V was on average 1.0 eV from the measured one and its dE/dP 7 meV per GPa, though a soft crystal's error per GPa can be many times that."}, "notes": ["The remaining notes are on the crystal's structure and ground state.", "The gap in r²SCAN is typically 20 to 30% too narrow, by our tests."], "caution": "Some of these results are doubtful; see the notes after them.", "values": {"gap_slope_with_pressure_meV_per_GPa": 4.0, "gap_slope_with_log_volume_eV": -0.33, "least_direct_gap_slope_with_log_volume_eV": -0.39, "hydrostatic_bulk_modulus_GPa": 81.4}, "structure": {"cell": {"a": 6.674, "b": 4.107, "c": 7.815, "beta": 108.38}, "sites": [["La", "2e", 0.1919, 0.25, 0.4282], ["Y", "2e", 0.1709, 0.25, 0.9204], ["O", "2e", 0.9855, 0.25, 0.6299], ["O", "2e", 0.9853, 0.25, 0.1117], ["Se", "2e", 0.549, 0.25, 0.2466]], "relaxed_in": "r²SCAN", "starting_structure": "a calculated one from the Alexandria database"}, "ground_state": {"method": "r²SCAN", "program": "dft", "energy_above_hull_meV_per_atom": 16, "band_gap_eV": 2.88, "magnetic_order": "none"}, "notes_on_the_results": {"notes": ["With 2% less and more volume (steps of 0.02 in ln V), and the shape and atoms relaxed, the pressure changes by +1.70 and −1.55 GPa, which is a bulk modulus of 81.4 GPa. Each 1% of volume changes a by 0.44%, b by 0.35% and c by 0.26%, and the angles too.", "The r²SCAN gap changes by +5 meV when squeezed and by −8 meV when stretched, so dE/d ln V is −0.33 eV and dE/dP is 4.0 meV per GPa.", "The least direct gap changes by +6 meV when squeezed and by −10 meV when stretched, so its dE/d ln V is −0.39 eV and its dE/dP is 4.8 meV per GPa.", "A slope of under 1 eV in the volume is within the method's error, so even its sign is unsure."]}, "run_times": {"this_property": ["r²SCAN relaxation in a fixed cell, 7 runs (10 atoms, 200 k-points): from 12 s (3 steps) to 25 s (6 steps) on 16 vCPUs (AMD EPYC), summing to 2.1 min.", "r²SCAN single point with band energies, 3 runs (10 atoms, 50 k-points, bands at 59 k-points): 16 to 17 s each on 4 vCPUs (AMD EPYC), summing to 50 s.", "Together these used 37 vCPU-minutes."]}}